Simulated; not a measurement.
{"formula": "SrAuF4", "space_group": "I4/mcm", "property": "relaxed structure and formation energy", "method": {"name": "r²SCAN", "program": "dft", "known_error": "On oxides and halides in our tests, it missed measured formation enthalpies by 0.07 eV per atom and volumes by 1% on average. Its competing phases and elements may have used any of our builds. Put on one zero, their energies agreed within 0.13 meV per atom in nine of ten, but about one magnetic run in fifty ended in another state."}, "notes": ["A learned potential took the relaxation's first steps, and DFT finished it. No distortion of lower symmetry was looked for, except any that an order of spins or orbitals brings, so the crystal may be unstable against one.", "The values with spin–orbit coupling rest on a further run, with no atom moved and the spins started along c. All the others leave it out.", "The hull is built from a list of measured and predicted phases of these elements, in the same method. Most of those were relaxed by a learned potential and then loosely by DFT, which in a few left the potential's cell as it was.", "In our tests the cohesive energies of 22 transition metals missed by 0.4 eV per atom on average, and a compound carries its elements' errors in proportion.", "The formation energy is relative to fcc Sr (ferromagnetic in r²SCAN, unlike the real metal; the moments lower that metal by about 8 meV per Sr atom), fcc Au and F₂ molecules.", "Our list of phases has no other structure of this formula, so none was compared.", "Its gap is called direct or indirect in the zone of the magnetic cell, which is twice as large as the crystal's primitive cell and folds its bands.", "With spin–orbit coupling a gap in r²SCAN is usually too narrow, so it needn't be nearer the real one than the gap without.", "r²SCAN can choose the wrong magnetic order, or give one to a crystal that really has none."], "caution": "Some of these results are doubtful; see the notes after them.", "structure": {"cell": {"a": 5.825, "c": 11.212}, "sites": [["Sr", "4a", 0, 0, 0.25], ["Au", "4d", 0, 0.5, 0], ["F", "16l", 0.181, 0.681, 0.1336]], "relaxed_in": "r²SCAN", "before_relaxation": {"source": "a calculated one from the Alexandria database", "space_group": "I4/mcm", "cell": {"a": 5.929, "c": 11.331}, "sites": [["Sr", "4a", 0, 0, 0.25], ["Au", "4d", 0, 0.5, 0], ["F", "16l", 0.1804, 0.6804, 0.1343]]}}, "values": {"formation_energy_eV_per_atom": -2.632, "energy_above_hull_meV_per_atom": 56, "cohesive_energy_eV_per_atom": 4.09, "band_gap_eV": 1.49, "gap_is_direct": false, "least_direct_gap_eV": 1.54, "density_g_per_cm3": 6.3, "volume_Å3_per_atom": 15.85, "magnetic_order": "antiferromagnetic", "kind_of_order_is_decided_in_this_method": true, "net_moment_μB_per_formula_unit": 0.0, "formation_energy_with_spin_orbit_eV_per_atom": -2.633, "band_gap_with_spin_orbit_eV": 1.39, "dimensions_of_bonding": 3, "is_polar": false, "nearest_neighbours_Å": {"Au–F": 2.11, "Sr–F": 2.5}, "neighbours": {"Sr": "8 F at 2.50 Å", "Au": "4 F at 2.11 Å [AuF₄ square]", "F": "1 Au at 2.11 Å and 2 Sr at 2.50 Å"}, "lowest_mixture_of_other_formulas": [{"formula": "SrAu2F8", "space_group": "I-4", "share_of_atoms": 0.611, "formation_energy_eV_per_atom": -2.085, "structure_is_by_analogy": true}, {"formula": "SrF2", "space_group": "Fm-3m", "share_of_atoms": 0.333, "formation_energy_eV_per_atom": -4.24, "structure_is_from": "the Materials Project"}, {"formula": "Au", "share_of_atoms": 0.056}], "energy_above_that_mixture_meV_per_atom": 56}, "notes_on_the_results": {"notes": ["Through its 8 F, Sr shares edges with 4 Sr, and corners with 8 Au. Through its 4 F, Au shares corners with 8 Sr.", "The relaxed crystal is itself among the listed phases, one built by analogy with a form of SrCuF₄.", "Without a U, the gap in r²SCAN of a compound with moments on an open d shell can be several times too narrow."]}, "run_times": {"relaxation_and_ground_state": ["The learned potential PET-MAD, first guess at the structure, which DFT may not use (12 atoms): 14 s on 4 vCPUs (AMD EPYC).", "r²SCAN single point, 11 runs: from 6 s (12 atoms, 75 k-points, light settings) to 22 s (24 atoms, 32 k-points, spin-polarised, light settings) on 4 vCPUs (AMD EPYC), summing to 2.3 min.", "r²SCAN single point, 2 runs (24 atoms, spin-polarised): 8 s (32 k-points, light settings) and 12 s (100 k-points) on 16 vCPUs (AMD EPYC).", "r²SCAN relaxation (12 atoms, 75 k-points, spin-polarised, 5 steps): 7 s on 16 vCPUs (AMD EPYC).", "r²SCAN single point with band energies, 3 runs (24 atoms, spin-polarised): from 11 s (16 k-points, bands at 12 k-points) to 27 s (100 k-points, bands at 43 k-points) on 16 vCPUs (AMD EPYC), summing to 54 s.", "r²SCAN+SOC single point with band energies, 2 runs (24 atoms, 16 k-points): 29 s (bands at 12 k-points) and 33 s (with a search for the band edges over many further k-points) on 16 vCPUs (AMD EPYC).", "Together these used 48 vCPU-minutes."]}}